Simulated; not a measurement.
{"material": "amorphous SiO₂/largely crystalline HfO₂ with an oxide layer of 50% Dy and 50% Sr", "family": "dipole layers between amorphous silica and largely crystalline hafnia", "design": {"dopant": "Dy", "codopant": "Sr", "share": 50}, "added_cations_1e14_per_cm2": {"Dy": 3.63, "Sr": 3.63}, "method": "Learned potentials made this structure. NEP89 quenched the two films, and PET-MAD relaxed them, and then, with every mass set to 25 u, melted the middle of the stack at 5000 K, held it at 3200 K for 4.5 ps, cooled it to 1400 K in 9 ps and then to 100 K, and relaxed it. r²SCAN in our DFT code at 500 eV (PAW, Γ point, dipole correction) then relaxed it for up to 12 steps, towards 0.12 eV/Å. Atoms tagged 0 stayed where the potentials put them, and those tagged 2 moved as one body. The undoped stacks' and crystalline oxides' values were calculated beforehand in our DFT code, with the same PAW files. A threshold shift is the vacuum step of a blank, which is the same stack with a layer of HfO₂, less this stack's. The learned potential is poor for open 4f shells, so it melted Y in place of Dy, and only the DFT relaxation tells the two apart. There Dy is trivalent, with its 4f electrons held in the core, so their levels are left out of the gap.", "check_against_measurements": "This method missed its check: for six elements, differences between mean shifts were 0.32 V off, where 0.25 was allowed and predicting no change gives 0.44. That supports a large change's direction, and not its size. The other quantities are unchecked. Measured with Dy alone, in other stacks: about −0.25 V from a 1 nm cap, of which an unknown share reached the interface (Van Elshocht et al., Journal of Vacuum Science and Technology B 27, 209, 2009). Measured with Sr alone, in other stacks: the most negative of five caps of unknown dose (Kirsch et al., Applied Physics Letters, 2008), whose shifts were 0.25 to 0.6 V in size (Sivasubramani et al., VLSI Symposium 2007).", "limits": "There is no silicon channel, gate metal or fixed charge, and the layer was put at the interface by hand. The potentials have no explicit long-range electrostatics. PET-MAD's energies favour large dipoles more than r²SCAN's do, so it probably exaggerates differences between layers. The slab's free faces can set its gap. The melt's height is fixed by an assumed volume for each oxide, which the added thickness mostly repeats.", "note": "This is one small glass. Its step scatters from glass to glass by 0.6 to 1.2 V, depending on the layer, so only the mean of many is a prediction. A state's shares are as our DFT code divides it among the atoms, and another division would give other shares.", "caution": "Some of these results are doubtful; see the notes after them.", "zero_of_the_shifts": "The blank only adds HfO₂ to HfO₂, which should shift nothing, yet its vacuum step lies 0.26 ± 0.05 V from that of the stack with no layer, for an unknown cause. So the zero of these shifts is unsure by about that much, and those from the blank were mostly more negative than the measured ones.", "threshold_shift_of_all_cells_V": {"mean": -0.905, "standard_error": 0.085, "cells": 127, "mean_from_the_stack_with_no_layer": -0.65}, "r2SCAN": {"vacuum_step_hafnia_less_silica_eV": -2.432, "slab_gap_eV": 3.5, "highest_filled_state_shares": {"Si": 0.04, "O": 0.96, "Hf": 0.0, "Sr": 0.0, "Dy": 0.0}, "lowest_empty_state_shares": {"Si": 0.0, "O": 0.39, "Hf": 0.61, "Sr": 0.0, "Dy": 0.0}, "threshold_shift_V": 0.648, "largest_force_left_eV_per_angstrom": 0.097, "dopants": {"Dy": {"effective_coordination_number": 5.52, "oxygen_bond_angstrom": 2.274, "share_of_its_oxygens_on_Si": 0.42, "share_of_its_oxygens_on_Hf": 0.67}, "Sr": {"effective_coordination_number": 5.63, "oxygen_bond_angstrom": 2.574, "share_of_its_oxygens_on_Si": 0.68, "share_of_its_oxygens_on_Hf": 0.42}}, "Si_O_Si_bridges": 42, "oxygens_on_one_Si": 13, "O_O_bonds": 0}, "structure_from_the_learned_potentials": {"cell_angstrom": [10.5, 10.5, 29.0], "elements": "Si Si Si O O Si O Si O O O O O Si O Si O Si O O O Si O O Si O O O O O Si Si Si O Si Si O Si O O O O Si O Si O O O O O Si Si O O O Si Si O O O Si O O Si O O O O O O O O O O Hf O Hf Hf Hf O O Hf O O O O O O Hf Hf O Hf Hf O O Hf Hf O O Hf Hf Hf O O O Hf O Hf O Hf Hf O O O O O Hf O O Hf O O O O O O O O O O Hf O O O O O Hf O O Hf O O O Hf O O O O Sr O O O Dy Dy O Sr Sr Dy Dy Sr O O", "tags": "011111111000010101011101111100100011001111100111110000000001000010010111211122221121122112212122121221212111221211121122111121211211222121222221111111111111111111", "positions_angstrom": [[6.223, 4.49, 6.425], [6.252, 4.492, 9.497], [8.414, 2.466, 10.46], [3.814, 2.901, 12.047], [10.423, 5.892, 11.186], [1.324, 5.73, 10.393], [1.071, 4.945, 9.028], [2.055, 8.682, 15.441], [5.509, 7.334, 13.992], [4.187, 0.811, 5.774], [7.568, 8.087, 5.876], [6.368, 3.982, 7.953], [7.666, 4.291, 5.677], [5.693, 6.403, 12.691], [9.73, 7.758, 7.357], [4.604, 1.507, 11.851], [4.166, 2.169, 7.968], [7.767, 10.255, 15.452], [9.373, 4.705, 7.611], [8.782, 2.073, 11.964], [3.85, 0.339, 12.738], [2.318, 10.246, 12.646], [4.89, 8.663, 6.229], [2.145, 9.182, 13.87], [9.575, 7.245, 11.698], [6.853, 5.93, 9.642], [8.213, 7.506, 10.901], [6.617, 9.338, 10.345], [3.679, 10.112, 8.068], [10.27, 10.38, 7.085], [7.281, 10.316, 9.239], [9.988, 9.17, 8.098], [6.169, 7.696, 6.685], [6.127, 0.39, 8.25], [6.755, 7.557, 10.039], [3.841, 4.407, 11.47], [9.416, 6.224, 5.328], [9.2, 7.764, 5.822], [9.674, 3.274, 9.876], [2.26, 4.8, 11.342], [6.981, 5.464, 12.721], [0.904, 9.547, 16.291], [1.35, 8.628, 10.268], [8.571, 9.499, 8.776], [10.389, 3.931, 8.624], [5.648, 7.369, 11.34], [8.029, 1.171, 9.672], [7.121, 3.478, 10.49], [2.037, 7.153, 10.156], [0.01, 8.513, 11.178], [9.216, 4.729, 5.981], [3.746, 9.859, 6.448], [6.428, 7.874, 8.308], [5.076, 3.48, 5.819], [2.205, 9.547, 5.907], [0.645, 10.102, 5.751], [0.906, 2.618, 6.082], [0.977, 9.071, 8.719], [0.717, 1.18, 5.28], [4.718, 4.448, 10.107], [3.995, 2.358, 6.348], [5.842, 6.102, 6.387], [2.51, 2.918, 5.956], [4.596, 0.791, 8.731], [4.467, 1.02, 10.303], [0.59, 2.769, 7.702], [10.373, 3.712, 5.405], [2.313, 9.587, 11.138], [10.183, 8.895, 5.056], [9.645, 7.039, 13.279], [6.101, 1.538, 12.372], [4.354, 5.415, 12.62], [9.715, 4.732, 22.122], [6.406, 0.764, 18.197], [8.064, 4.84, 18.46], [4.641, 3.212, 19.533], [0.966, 0.597, 22.414], [6.215, 8.506, 23.511], [2.711, 3.259, 23.514], [6.215, 9.98, 22.122], [4.43, 0.761, 20.251], [9.591, 2.224, 19.791], [6.214, 2.007, 21.929], [7.739, 3.311, 19.808], [9.445, 6.4, 18.096], [4.463, 1.963, 23.887], [0.965, 1.968, 23.887], [2.235, 9.15, 18.997], [6.125, 2.023, 19.845], [9.714, 3.261, 23.514], [2.716, 9.982, 22.128], [9.601, 7.37, 19.822], [6.212, 3.258, 23.513], [2.158, 3.512, 18.441], [0.965, 7.216, 23.887], [9.718, 8.51, 23.516], [0.909, 10.35, 18.14], [2.715, 2.01, 21.928], [9.583, 1.021, 18.171], [4.464, 0.596, 22.413], [4.462, 5.844, 22.407], [8.115, 10.065, 18.616], [6.218, 7.256, 21.925], [4.452, 6.131, 20.364], [7.96, 1.963, 23.885], [9.547, 3.063, 16.204], [6.012, 3.314, 14.745], [2.92, 2.184, 19.803], [7.966, 7.213, 23.88], [0.964, 5.849, 22.411], [6.124, 7.059, 19.711], [0.961, 4.41, 23.94], [7.614, 3.43, 17.043], [0.923, 1.241, 20.162], [1.526, 7.147, 15.43], [4.463, 4.404, 23.935], [2.576, 2.71, 16.637], [0.961, 6.46, 20.077], [9.721, 2.012, 21.93], [2.715, 8.508, 23.514], [4.816, 8.387, 19.047], [2.594, 1.026, 18.123], [9.944, 3.729, 18.48], [8.043, 0.802, 20.304], [7.963, 4.405, 23.936], [8.026, 5.984, 20.285], [9.717, 9.982, 22.127], [7.67, 8.46, 19.668], [0.789, 2.029, 16.056], [6.214, 4.73, 22.122], [2.925, 7.395, 19.673], [10.008, 9.149, 19.017], [4.466, 7.211, 23.88], [2.713, 7.259, 21.927], [9.725, 7.262, 21.928], [3.494, 8.879, 16.171], [7.963, 5.844, 22.409], [2.872, 6.47, 18.012], [2.712, 4.732, 22.125], [7.964, 0.594, 22.414], [4.467, 9.653, 23.938], [7.963, 9.654, 23.939], [0.967, 9.658, 23.944], [6.271, 2.077, 16.12], [2.561, 4.472, 15.848], [9.333, 3.187, 14.221], [10.149, 4.937, 16.018], [6.455, 5.977, 18.067], [0.886, 5.206, 13.879], [8.353, 1.278, 15.679], [6.186, 0.086, 15.368], [8.464, 9.747, 14.097], [1.079, 5.37, 17.693], [4.292, 10.113, 17.787], [4.366, 1.806, 16.562], [9.467, 7.488, 15.562], [4.301, 6.36, 15.99], [7.271, 3.43, 13.043], [9.801, 1.1, 13.58], [6.082, 9.462, 12.845], [8.087, 9.288, 16.72], [1.215, 0.883, 12.802]]}, "structure_after_r2SCAN": {"cell_angstrom": [10.5, 10.5, 29.0], "elements": "Si Si Si O O Si O Si O O O O O Si O Si O Si O O O Si O O Si O O O O O Si Si Si O Si Si O Si O O O O Si O Si O O O O O Si Si O O O Si Si O O O Si O O Si O O O O O O O O O O Hf O Hf Hf Hf O O Hf O O O O O O Hf Hf O Hf Hf O O Hf Hf O O Hf Hf Hf O O O Hf O Hf O Hf Hf O O O O O Hf O O Hf O O O O O O O O O O Hf O O O O O Hf O O Hf O O O Hf O O O O Sr O O O Dy Dy O Sr Sr Dy Dy Sr O O", "tags": "011111111000010101011101111100100011001111100111110000000001000010010111211122221121122112212122121221212111221211121122111121211211222121222221111111111111111111", "positions_angstrom": [[6.223, 4.49, 6.425], [6.184, 4.46, 9.491], [8.405, 2.473, 10.46], [3.678, 2.931, 12.067], [10.443, 5.994, 11.267], [1.326, 5.788, 10.43], [1.038, 4.962, 9.097], [1.642, 8.948, 15.306], [5.684, 7.368, 13.988], [4.187, 0.811, 5.774], [7.568, 8.087, 5.876], [6.368, 3.982, 7.953], [7.666, 4.291, 5.677], [5.82, 6.428, 12.669], [9.73, 7.758, 7.357], [4.483, 1.55, 11.865], [4.166, 2.169, 7.968], [7.337, 10.63, 15.353], [9.373, 4.705, 7.611], [8.726, 2.078, 11.978], [3.706, 0.384, 12.749], [2.165, 10.322, 12.579], [4.89, 8.663, 6.229], [1.847, 9.149, 13.676], [9.508, 7.365, 11.58], [6.683, 5.924, 9.65], [8.25, 7.479, 10.631], [6.611, 9.357, 10.325], [3.679, 10.112, 8.068], [10.27, 10.38, 7.085], [7.291, 10.329, 9.227], [9.988, 9.17, 8.098], [6.169, 7.696, 6.685], [6.127, 0.39, 8.25], [6.722, 7.563, 9.978], [3.83, 4.433, 11.496], [9.416, 6.224, 5.328], [9.2, 7.764, 5.822], [9.662, 3.292, 9.887], [2.278, 4.925, 11.412], [7.154, 5.557, 12.623], [0.685, 10.169, 15.928], [1.341, 8.677, 10.246], [8.571, 9.499, 8.776], [10.389, 3.931, 8.624], [5.687, 7.426, 11.355], [8.033, 1.186, 9.659], [7.097, 3.479, 10.487], [2.04, 7.208, 10.177], [-0.028, 8.6, 11.104], [9.216, 4.729, 5.981], [3.746, 9.859, 6.448], [6.428, 7.874, 8.308], [5.076, 3.48, 5.819], [2.205, 9.547, 5.907], [0.645, 10.102, 5.751], [0.906, 2.618, 6.082], [0.977, 9.071, 8.719], [0.717, 1.18, 5.28], [4.654, 4.354, 10.1], [3.995, 2.358, 6.348], [5.842, 6.102, 6.387], [2.51, 2.918, 5.956], [4.596, 0.791, 8.731], [4.451, 1.029, 10.315], [0.59, 2.769, 7.702], [10.373, 3.712, 5.405], [2.259, 9.704, 11.068], [10.183, 8.895, 5.056], [9.398, 7.319, 13.163], [5.966, 1.611, 12.431], [4.516, 5.403, 12.587], [9.44, 5.464, 21.882], [6.084, 1.332, 17.996], [7.808, 5.43, 18.254], [4.378, 3.794, 19.04], [0.691, 1.329, 22.174], [5.94, 9.238, 23.271], [2.436, 3.991, 23.274], [5.94, 10.711, 21.882], [4.183, 1.482, 20.093], [9.31, 2.854, 19.586], [5.939, 2.739, 21.689], [7.476, 3.976, 19.664], [9.175, 7.008, 17.878], [4.188, 2.694, 23.647], [0.69, 2.699, 23.647], [1.935, 9.684, 18.506], [5.846, 2.672, 19.575], [9.439, 3.993, 23.274], [2.441, 10.714, 21.888], [9.34, 8.037, 19.558], [5.936, 3.99, 23.273], [1.835, 4.078, 18.183], [0.69, 7.947, 23.647], [9.443, 9.242, 23.276], [0.626, 11.004, 17.769], [2.44, 2.742, 21.688], [9.236, 1.693, 17.903], [4.189, 1.327, 22.173], [4.187, 6.576, 22.167], [7.818, 10.688, 18.425], [5.943, 7.988, 21.685], [4.204, 6.815, 20.125], [7.685, 2.695, 23.645], [9.177, 3.395, 16.173], [5.881, 3.761, 14.607], [2.652, 2.791, 19.536], [7.69, 7.944, 23.64], [0.689, 6.581, 22.171], [5.864, 7.722, 19.452], [0.686, 5.141, 23.7], [7.262, 3.854, 16.992], [0.649, 1.883, 19.919], [0.847, 7.561, 15.582], [4.188, 5.136, 23.695], [2.253, 3.217, 16.431], [0.692, 7.151, 19.859], [9.446, 2.744, 21.69], [2.44, 9.24, 23.274], [4.561, 9.009, 18.712], [2.397, 1.568, 17.917], [9.668, 4.339, 18.305], [7.762, 1.462, 20.073], [7.688, 5.137, 23.696], [7.756, 6.643, 20.034], [9.442, 10.714, 21.887], [7.42, 9.116, 19.52], [0.486, 2.353, 16.077], [5.939, 5.461, 21.882], [2.639, 8.001, 19.364], [9.74, 9.826, 18.74], [4.191, 7.942, 23.64], [2.438, 7.991, 21.687], [9.45, 7.993, 21.688], [3.151, 9.068, 15.914], [7.688, 6.576, 22.169], [2.641, 6.919, 17.819], [2.436, 5.464, 21.885], [7.689, 1.326, 22.174], [4.192, 10.384, 23.698], [7.688, 10.386, 23.699], [0.692, 10.39, 23.704], [5.938, 2.524, 15.995], [2.133, 4.959, 15.587], [9.249, 3.373, 14.156], [9.591, 5.303, 15.887], [6.215, 6.603, 17.803], [0.401, 5.419, 13.767], [7.914, 1.671, 15.515], [5.744, 0.408, 15.38], [8.086, 10.054, 14.055], [0.751, 5.981, 17.355], [3.986, 10.557, 17.272], [3.988, 2.284, 16.167], [8.721, 7.69, 15.344], [4.205, 6.671, 15.906], [7.206, 3.496, 12.966], [9.729, 1.249, 13.684], [5.956, 9.534, 12.69], [7.727, 9.718, 16.636], [1.092, 0.979, 12.781]]}, "notes_on_the_results": {"known_limit": "Where our DFT code holds a lanthanide's 4f shell in the core, it uses pslibrary's PAW files with an added f projector. That projector was set by agreement with VASP, so a repeat in VASP isn't wholly independent. "}, "run_times": ["melt and quench of 2 cells with the learned potential PET-MAD, 64 runs (162 atoms): 2,756 to 5,917 s each on 4 vCPUs (AMD EPYC, Intel Xeon).", "r²SCAN relaxation in our DFT code, 128 runs (162 atoms): 117 to 657 s each on 16 vCPUs (AMD EPYC, Intel Xeon).", "HSE06 single point in our DFT code, 3 runs (162 atoms): 577 to 1,061 s each on 16 vCPUs (AMD EPYC, Intel Xeon)."]}